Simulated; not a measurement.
{"material": "amorphous NdScO₃ on 4H-SiC", "family": "amorphous insulators on GaN and silicon carbide", "design": {"channel": "4H-SiC", "host": "Sc", "guest": "Nd", "share": 0.5, "nitrogen": 0}, "what": "one periodic stack of amorphous NdScO₃ and 4H-SiC(0001), with two interfaces", "formula": "Nd19Sc19C120H24O69Si120", "method": "Quenched from the melt with the learned potential PET-MAD, and partly relaxed in r²SCAN (our DFT code) with the channel's inner planes held. The barriers use this stack's line-up, HSE06 edges for the channel, and dielectric-dependent PBE0 edges for the vibrating glass. The channel is two mirrored halves, whose backs are capped with hydrogen and face each other across a gap.", "check_against_measurements": {"summary": "Barriers for holes were compared with 18 photoemission values from three groups, mostly of simple oxides on GaN. A change of insulator within one group's values was 0.63 eV off, against 1.03 eV for predicting no change, but among the metal oxides alone it was hardly better than predicting no change. Barriers for electrons failed the same check (1.6 eV off, no better than no change), and oxynitrides, the interface's own dipole and the other properties are unchecked.", "properties": {"barrier for holes": {"bar": "missed, with an error in a change of 0.63 eV, where 0.5 was allowed and predicting no change gives 1.03", "least_change_taken_as_resolved": "0.65 eV"}}, "failed": {"barrier for electrons": "an error in a change of 1.63 eV, against a bar of 0.50 and 1.60 for predicting no change"}}, "known_limit": "Against 12 measured cases on GaN and SiC, ten of this method's conduction edges were within about 0.8 eV, as often high as low. MgO's was about 3 eV too low, and that of an oxide of Al and Ti 1.5 eV too high. So a change in the barrier for electrons between insulators was no better than predicting none. Where our DFT code holds a lanthanide's 4f shell in the core, it uses pslibrary's PAW files with an added f projector. That projector was set by agreement with VASP, so a repeat in VASP isn't wholly independent.", "caveats": ["The learned potential treated Nd as La. DFT has Nd with its 4f shell in the core, so the edges leave out any 4f levels.", "By our own rule, a cell is partly crystallised if its cations' strongest Bragg peak is over half a perfect crystal's. Glassy ones have 0.15 to 0.4 of it, and some lie between.", "The hybrid's gaps of these glasses can miss those of real films by about 2 eV either way. Silica's is 9.9 eV against a measured 8.9 (Afanas'ev and Stesmans, 2000), and MgO's barriers on GaN are 2.3 eV for holes and 0.1 for electrons, against a measured 1.2 and 2.8 (Supardan and colleagues, 2019)."], "quench_ps": 13.8, "partly_crystallised": false, "strongest_bragg_peak_of_the_cations": 0.269, "barriers_ev": {"electrons": -0.004, "holes": 2.228}, "r2scan_gap_at_one_k_point_ev": 2.138, "largest_force_left_ev_angstrom": 0.38, "structure_from_learned_potential": {"lattice_angstrom": [[9.228, 5.328, 0.0], [-9.228, 5.328, 0.0], [0.0, 0.0, 46.096]], "sites_fractional": [["Si", 0.9996, 0.4986, 0.594], ["Si", 0.1674, 0.8345, 0.5942], ["Si", 0.9965, 0.9986, 0.5926], ["Si", 0.163, 0.3315, 0.5964], ["Si", 0.3324, 0.6691, 0.5967], ["Si", 0.335, 0.1693, 0.5953], ["Si", 0.5085, 0.5047, 0.5956], ["Si", 0.663, 0.8326, 0.5951], ["Si", 0.5004, 0.0018, 0.5957], ["Si", 0.6728, 0.3402, 0.5956], ["Si", 0.839, 0.672, 0.5934], ["Si", 0.8319, 0.1623, 0.5957], ["C", 0.1673, 0.6668, 0.5813], ["C", 0.3347, 0.0022, 0.5815], ["C", 0.167, 0.1677, 0.5816], ["C", 0.3348, 0.5012, 0.5836], ["C", 0.4976, 0.8337, 0.5817], ["C", 0.5029, 0.3353, 0.5818], ["C", 0.6694, 0.6704, 0.5809], ["C", 0.8293, 0.9979, 0.5805], ["C", 0.668, 0.1691, 0.5825], ["C", 0.8357, 0.5025, 0.5804], ["C", 0.0039, 0.8365, 0.5798], ["C", 0.9979, 0.3304, 0.5814], ["Si", 0.1671, 0.6667, 0.5401], ["Si", 0.3336, 0.0005, 0.5402], ["Si", 0.1671, 0.1673, 0.5402], ["Si", 0.3335, 0.5004, 0.541], ["Si", 0.4992, 0.8331, 0.5404], ["Si", 0.5005, 0.3337, 0.5404], ["Si", 0.6668, 0.6674, 0.54], ["Si", 0.8321, 0.9995, 0.5397], ["Si", 0.6669, 0.1672, 0.5406], ["Si", 0.8334, 0.5, 0.5397], ["Si", 0.0008, 0.8338, 0.5393], ["Si", 0.9994, 0.3324, 0.5402], ["C", 0.1667, 0.5, 0.5263], ["C", 0.3333, 0.8333, 0.5263], ["C", 0.1667, 1.0, 0.5263], ["C", 0.3333, 0.3333, 0.5263], ["C", 0.5, 0.6667, 0.5263], ["C", 0.5, 0.1667, 0.5263], ["C", 0.6667, 0.5, 0.5263], ["C", 0.8333, 0.8333, 0.5263], ["C", 0.6667, 1.0, 0.5263], ["C", 0.8333, 0.3333, 0.5263], ["C", 0.0, 0.6667, 0.5263], ["C", 0.0, 0.1667, 0.5263], ["Si", 0.1667, 0.5, 0.4853], ["Si", 0.3333, 0.8333, 0.4853], ["Si", 0.1667, 1.0, 0.4853], ["Si", 0.3333, 0.3333, 0.4853], ["Si", 0.5, 0.6667, 0.4853], ["Si", 0.5, 0.1667, 0.4853], ["Si", 0.6667, 0.5, 0.4853], ["Si", 0.8333, 0.8333, 0.4853], ["Si", 0.6667, 1.0, 0.4853], ["Si", 0.8333, 0.3333, 0.4853], ["Si", 0.0, 0.6667, 0.4853], ["Si", 0.0, 0.1667, 0.4853], ["C", 0.1667, 0.6667, 0.4716], ["C", 0.3333, 0.0, 0.4716], ["C", 0.1667, 0.1667, 0.4716], ["C", 0.3333, 0.5, 0.4716], ["C", 0.5, 0.8333, 0.4716], ["C", 0.5, 0.3333, 0.4716], ["C", 0.6667, 0.6667, 0.4716], ["C", 0.8333, 0.0, 0.4716], ["C", 0.6667, 0.1667, 0.4716], ["C", 0.8333, 0.5, 0.4716], ["C", 0.0, 0.8333, 0.4716], ["C", 0.0, 0.3333, 0.4716], ["Si", 0.1667, 0.6667, 0.4306], ["Si", 0.3333, 0.0, 0.4306], ["Si", 0.1667, 0.1667, 0.4306], ["Si", 0.3333, 0.5, 0.4306], ["Si", 0.5, 0.8333, 0.4306], ["Si", 0.5, 0.3333, 0.4306], ["Si", 0.6667, 0.6667, 0.4306], ["Si", 0.8333, 0.0, 0.4306], ["Si", 0.6667, 0.1667, 0.4306], ["Si", 0.8333, 0.5, 0.4306], ["Si", 0.0, 0.8333, 0.4306], ["Si", 0.0, 0.3333, 0.4306], ["C", 1.0, 0.5, 0.4171], ["C", 0.1667, 0.8333, 0.4171], ["C", 0.0, 0.0, 0.4171], ["C", 0.1667, 0.3333, 0.4171], ["C", 0.3333, 0.6667, 0.4171], ["C", 0.3333, 0.1667, 0.4171], ["C", 0.5, 0.5, 0.4171], ["C", 0.6667, 0.8333, 0.4171], ["C", 0.5, 1.0, 0.4171], ["C", 0.6667, 0.3333, 0.4171], ["C", 0.8333, 0.6667, 0.4171], ["C", 0.8333, 0.1667, 0.4171], ["Si", 1.0, 0.5, 0.376], ["Si", 0.1667, 0.8333, 0.376], ["Si", 0.0, 0.0, 0.376], ["Si", 0.1667, 0.3333, 0.376], ["Si", 0.3333, 0.6667, 0.376], ["Si", 0.3333, 0.1667, 0.376], ["Si", 0.5, 0.5, 0.376], ["Si", 0.6667, 0.8333, 0.376], ["Si", 0.5, 1.0, 0.376], ["Si", 0.6667, 0.3333, 0.376], ["Si", 0.8333, 0.6667, 0.376], ["Si", 0.8333, 0.1667, 0.376], ["C", 0.1667, 0.6667, 0.3623], ["C", 0.3333, 0.0, 0.3623], ["C", 0.1667, 0.1667, 0.3623], ["C", 0.3333, 0.5, 0.3623], ["C", 0.5, 0.8333, 0.3623], ["C", 0.5, 0.3333, 0.3623], ["C", 0.6667, 0.6667, 0.3623], ["C", 0.8333, 0.0, 0.3623], ["C", 0.6667, 0.1667, 0.3623], ["C", 0.8333, 0.5, 0.3623], ["C", 0.0, 0.8333, 0.3623], ["C", 0.0, 0.3333, 0.3623], ["H", 0.1667, 0.6667, 0.3391], ["H", 0.3333, 0.0, 0.3391], ["H", 0.1667, 0.1667, 0.3391], ["H", 0.3333, 0.5, 0.3391], ["H", 0.5, 0.8333, 0.3391], ["H", 0.5, 0.3333, 0.3391], ["H", 0.6667, 0.6667, 0.3391], ["H", 0.8333, 0.0, 0.3391], ["H", 0.6667, 0.1667, 0.3391], ["H", 0.8333, 0.5, 0.3391], ["H", 0.0, 0.8333, 0.3391], ["H", 0.0, 0.3333, 0.3391], ["Si", 0.0019, 0.4993, 0.9999], ["Si", 0.168, 0.8312, 0.0], ["Si", 0.0028, 1.0, 0.0014], ["Si", 0.1657, 0.3312, 0.9991], ["Si", 0.3353, 0.6688, 0.999], ["Si", 0.3308, 0.1638, 0.0004], ["Si", 0.5017, 0.4991, 0.9994], ["Si", 0.6664, 0.836, 0.0006], ["Si", 0.5015, 0.001, 0.9993], ["Si", 0.6681, 0.3317, 0.9989], ["Si", 0.8379, 0.6674, 0.9995], ["Si", 0.8317, 0.1649, 0.0004], ["C", 0.1685, 0.666, 0.0136], ["C", 0.3339, 0.9987, 0.0133], ["C", 0.1674, 0.1675, 0.0141], ["C", 0.3343, 0.4998, 0.0122], ["C", 0.4996, 0.8344, 0.0137], ["C", 0.5009, 0.3325, 0.0129], ["C", 0.6686, 0.6665, 0.0126], ["C", 0.835, 0.0001, 0.014], ["C", 0.6666, 0.1667, 0.0136], ["C", 0.8334, 0.4992, 0.0128], ["C", 0.0019, 0.8322, 0.0138], ["C", 0.0003, 0.3317, 0.0133], ["Si", 0.1673, 0.6667, 0.0545], ["Si", 0.3335, 0.9996, 0.0545], ["Si", 0.1668, 0.1672, 0.0548], ["Si", 0.3334, 0.5, 0.054], ["Si", 0.4995, 0.8336, 0.0545], ["Si", 0.5003, 0.3333, 0.0543], ["Si", 0.6669, 0.6664, 0.0543], ["Si", 0.8336, 0.0002, 0.0548], ["Si", 0.6664, 0.1668, 0.0546], ["Si", 0.8331, 0.4997, 0.0543], ["Si", 0.0002, 0.8328, 0.0548], ["Si", 0.0002, 0.333, 0.0544], ["C", 0.1667, 0.5, 0.0682], ["C", 0.3333, 0.8333, 0.0682], ["C", 0.1667, 1.0, 0.0682], ["C", 0.3333, 0.3333, 0.0682], ["C", 0.5, 0.6667, 0.0682], ["C", 0.5, 0.1667, 0.0682], ["C", 0.6667, 0.5, 0.0682], ["C", 0.8333, 0.8333, 0.0682], ["C", 0.6667, 1.0, 0.0682], ["C", 0.8333, 0.3333, 0.0682], ["C", 0.0, 0.6667, 0.0682], ["C", 0.0, 0.1667, 0.0682], ["Si", 0.1667, 0.5, 0.1092], ["Si", 0.3333, 0.8333, 0.1092], ["Si", 0.1667, 1.0, 0.1092], ["Si", 0.3333, 0.3333, 0.1092], ["Si", 0.5, 0.6667, 0.1092], ["Si", 0.5, 0.1667, 0.1092], ["Si", 0.6667, 0.5, 0.1092], ["Si", 0.8333, 0.8333, 0.1092], ["Si", 0.6667, 1.0, 0.1092], ["Si", 0.8333, 0.3333, 0.1092], ["Si", 0.0, 0.6667, 0.1092], ["Si", 0.0, 0.1667, 0.1092], ["C", 0.1667, 0.6667, 0.1229], ["C", 0.3333, 0.0, 0.1229], ["C", 0.1667, 0.1667, 0.1229], ["C", 0.3333, 0.5, 0.1229], ["C", 0.5, 0.8333, 0.1229], ["C", 0.5, 0.3333, 0.1229], ["C", 0.6667, 0.6667, 0.1229], ["C", 0.8333, 0.0, 0.1229], ["C", 0.6667, 0.1667, 0.1229], ["C", 0.8333, 0.5, 0.1229], ["C", 0.0, 0.8333, 0.1229], ["C", 0.0, 0.3333, 0.1229], ["Si", 0.1667, 0.6667, 0.1639], ["Si", 0.3333, 0.0, 0.1639], ["Si", 0.1667, 0.1667, 0.1639], ["Si", 0.3333, 0.5, 0.1639], ["Si", 0.5, 0.8333, 0.1639], ["Si", 0.5, 0.3333, 0.1639], ["Si", 0.6667, 0.6667, 0.1639], ["Si", 0.8333, 0.0, 0.1639], ["Si", 0.6667, 0.1667, 0.1639], ["Si", 0.8333, 0.5, 0.1639], ["Si", 0.0, 0.8333, 0.1639], ["Si", 0.0, 0.3333, 0.1639], ["C", 1.0, 0.5, 0.1774], ["C", 0.1667, 0.8333, 0.1774], ["C", 0.0, 0.0, 0.1774], ["C", 0.1667, 0.3333, 0.1774], ["C", 0.3333, 0.6667, 0.1774], ["C", 0.3333, 0.1667, 0.1774], ["C", 0.5, 0.5, 0.1774], ["C", 0.6667, 0.8333, 0.1774], ["C", 0.5, 1.0, 0.1774], ["C", 0.6667, 0.3333, 0.1774], ["C", 0.8333, 0.6667, 0.1774], ["C", 0.8333, 0.1667, 0.1774], ["Si", 1.0, 0.5, 0.2185], ["Si", 0.1667, 0.8333, 0.2185], ["Si", 0.0, 0.0, 0.2185], ["Si", 0.1667, 0.3333, 0.2185], ["Si", 0.3333, 0.6667, 0.2185], ["Si", 0.3333, 0.1667, 0.2185], ["Si", 0.5, 0.5, 0.2185], ["Si", 0.6667, 0.8333, 0.2185], ["Si", 0.5, 1.0, 0.2185], ["Si", 0.6667, 0.3333, 0.2185], ["Si", 0.8333, 0.6667, 0.2185], ["Si", 0.8333, 0.1667, 0.2185], ["C", 0.1667, 0.6667, 0.2322], ["C", 0.3333, 0.0, 0.2322], ["C", 0.1667, 0.1667, 0.2322], ["C", 0.3333, 0.5, 0.2322], ["C", 0.5, 0.8333, 0.2322], ["C", 0.5, 0.3333, 0.2322], ["C", 0.6667, 0.6667, 0.2322], ["C", 0.8333, 0.0, 0.2322], ["C", 0.6667, 0.1667, 0.2322], ["C", 0.8333, 0.5, 0.2322], ["C", 0.0, 0.8333, 0.2322], ["C", 0.0, 0.3333, 0.2322], ["H", 0.1667, 0.6667, 0.2554], ["H", 0.3333, 0.0, 0.2554], ["H", 0.1667, 0.1667, 0.2554], ["H", 0.3333, 0.5, 0.2554], ["H", 0.5, 0.8333, 0.2554], ["H", 0.5, 0.3333, 0.2554], ["H", 0.6667, 0.6667, 0.2554], ["H", 0.8333, 0.0, 0.2554], ["H", 0.6667, 0.1667, 0.2554], ["H", 0.8333, 0.5, 0.2554], ["H", 0.0, 0.8333, 0.2554], ["H", 0.0, 0.3333, 0.2554], ["O", 0.175, 0.9273, 0.908], ["Nd", 0.6286, 0.4501, 0.8748], ["O", 0.4214, 0.9775, 0.7499], ["Nd", 0.0293, 0.0554, 0.8285], ["O", 0.7173, 0.8021, 0.7979], ["O", 0.5091, 0.4984, 0.9627], ["O", 0.154, 0.8063, 0.692], ["Nd", 0.3926, 0.0779, 0.7948], ["O", 0.706, 0.2345, 0.709], ["O", 0.1612, 0.6105, 0.909], ["Sc", 0.7301, 0.5499, 0.6577], ["O", 0.8639, 0.3021, 0.9147], ["O", 0.5858, 0.031, 0.8119], ["O", 0.3378, 0.675, 0.9633], ["O", 0.5375, 0.3206, 0.8038], ["O", 0.7952, 0.5895, 0.8209], ["O", 0.6386, 0.999, 0.901], ["Nd", 0.5125, 0.5372, 0.7974], ["O", 0.5332, 0.5142, 0.631], ["Sc", 0.4388, 0.3453, 0.7256], ["Nd", 0.9395, 0.3164, 0.6681], ["Nd", 0.0737, 0.1504, 0.7327], ["O", 0.9806, 0.9894, 0.628], ["O", 0.263, 0.1593, 0.8514], ["O", 0.3361, 0.1689, 0.6313], ["Sc", 0.6051, 0.068, 0.8557], ["O", 0.8628, 0.5802, 0.8945], ["Sc", 0.957, 0.7142, 0.7079], ["Sc", 0.748, 0.3852, 0.8128], ["O", 0.4764, 0.5078, 0.8493], ["Nd", 0.9084, 0.7589, 0.7805], ["Nd", 0.3385, 0.8478, 0.928], ["O", 0.8294, 0.1449, 0.6316], ["O", 0.4455, 0.68, 0.6929], ["O", 0.8553, 0.8732, 0.9188], ["Sc", 0.3312, 0.0937, 0.8856], ["Nd", 0.2492, 0.5775, 0.7276], ["O", 0.9936, 0.1118, 0.6843], ["O", 0.2965, 0.5315, 0.776], ["O", 0.8204, 0.1557, 0.965], ["O", 0.3093, 0.1664, 0.7531], ["O", 0.651, 0.8352, 0.6312], ["Sc", 0.2769, 0.9832, 0.7234], ["O", 0.9538, 0.1143, 0.7836], ["O", 0.1341, 0.3155, 0.896], ["O", 0.6616, 0.3224, 0.9628], ["Sc", 0.8249, 0.966, 0.6571], ["O", 0.0017, 0.4944, 0.6295], ["O", 0.5653, 0.6412, 0.9076], ["Sc", 0.6684, 0.1495, 0.9335], ["Sc", 0.4934, 0.8491, 0.6604], ["O", 0.0209, 0.3704, 0.7362], ["Nd", 0.6513, 0.7379, 0.7174], ["O", 0.5051, 0.0053, 0.9635], ["O", 0.8093, 0.3186, 0.7779], ["O", 0.1276, 0.3135, 0.835], ["Sc", 0.0205, 0.8574, 0.939], ["Sc", 0.726, 0.9886, 0.7883], ["Sc", 0.1199, 0.6576, 0.6567], ["O", 0.516, 0.177, 0.9124], ["Nd", 0.0227, 0.7197, 0.8537], ["O", 0.166, 0.8322, 0.6301], ["Sc", 0.4798, 0.3, 0.9417], ["O", 0.824, 0.765, 0.6839], ["O", 0.6861, 0.3582, 0.6316], ["O", 0.1652, 0.8293, 0.9642], ["O", 0.3255, 0.1625, 0.965], ["Sc", 0.6868, 0.7037, 0.9428], ["Sc", 0.2846, 0.3462, 0.8637], ["O", 0.1536, 0.5168, 0.6806], ["O", 0.4388, 0.9665, 0.6902], ["O", 0.3974, 0.3295, 0.9021], ["O", 0.2798, 0.3804, 0.7162], ["Nd", 0.7157, 0.8416, 0.8769], ["O", 0.8489, 0.6792, 0.9631], ["O", 0.5715, 0.5323, 0.7485], ["O", 0.046, 0.9058, 0.7348], ["O", 0.9145, 0.5988, 0.7452], ["O", 0.6826, 0.9379, 0.7467], ["O", 0.0144, 0.0023, 0.9659], ["O", 0.8993, 0.5413, 0.6809], ["Nd", 0.3089, 0.5, 0.9279], ["O", 0.5576, 0.4343, 0.6876], ["O", 0.1057, 0.8845, 0.8092], ["O", 0.8187, 0.0735, 0.851], ["Nd", 0.0616, 0.3852, 0.7919], ["O", 0.6614, 0.8384, 0.9656], ["Sc", 0.8431, 0.3865, 0.7375], ["Nd", 0.1428, 0.0017, 0.6607], ["Nd", 0.3439, 0.459, 0.663], ["O", 0.3938, 0.9788, 0.8633], ["O", 0.0038, 0.5008, 0.9652], ["Nd", 0.9736, 0.1444, 0.9315], ["O", 0.1522, 0.3262, 0.6318], ["O", 0.1605, 0.3245, 0.9632], ["O", 0.9785, 0.4831, 0.829], ["O", 0.3293, 0.6786, 0.6333], ["O", 0.6979, 0.2854, 0.8538], ["O", 0.5003, 0.0022, 0.6314], ["O", 0.8522, 0.6816, 0.6281], ["Nd", 0.5236, 0.1913, 0.6655], ["Nd", 0.949, 0.324, 0.8661], ["O", 0.6769, 0.9485, 0.6862], ["Sc", 0.9582, 0.512, 0.9254], ["Sc", 0.5942, 0.0247, 0.7206], ["O", 0.3206, 0.1479, 0.6962], ["O", 0.9202, 0.8553, 0.8582]]}, "structure_after_r2scan": {"lattice_angstrom": [[9.228, 5.328, 0.0], [-9.228, 5.328, 0.0], [0.0, 0.0, 46.096]], "sites_fractional": [["Si", 0.0003, 0.4992, 0.5944], ["Si", 0.1668, 0.8335, 0.5949], ["Si", 0.9963, 0.9973, 0.5924], ["Si", 0.1635, 0.3311, 0.5965], ["Si", 0.3334, 0.6674, 0.5964], ["Si", 0.3345, 0.1675, 0.5951], ["Si", 0.5075, 0.5033, 0.5952], ["Si", 0.6629, 0.8315, 0.5945], ["Si", 0.5003, 0.9997, 0.5953], ["Si", 0.6721, 0.3386, 0.5953], ["Si", 0.8378, 0.67, 0.5938], ["Si", 0.8325, 0.1642, 0.5952], ["C", 0.1677, 0.6668, 0.5817], ["C", 0.3342, 0.0006, 0.5816], ["C", 0.1667, 0.1669, 0.5816], ["C", 0.3345, 0.4997, 0.5832], ["C", 0.4978, 0.8326, 0.5813], ["C", 0.5022, 0.3341, 0.5817], ["C", 0.6692, 0.6691, 0.5808], ["C", 0.8299, 0.9986, 0.5805], ["C", 0.6674, 0.168, 0.5822], ["C", 0.8358, 0.5016, 0.5806], ["C", 0.0029, 0.8346, 0.58], ["C", 0.999, 0.3315, 0.5816], ["Si", 0.1671, 0.6668, 0.5403], ["Si", 0.3333, 0.9999, 0.5403], ["Si", 0.167, 0.1671, 0.5403], ["Si", 0.3334, 0.5, 0.5409], ["Si", 0.4992, 0.8329, 0.5402], ["Si", 0.5005, 0.3334, 0.5404], ["Si", 0.667, 0.6672, 0.54], ["Si", 0.8321, 0.9996, 0.5397], ["Si", 0.6669, 0.167, 0.5405], ["Si", 0.8336, 0.5, 0.5399], ["Si", 0.0007, 0.8333, 0.5396], ["Si", 0.9996, 0.3327, 0.5403], ["C", 0.1667, 0.5, 0.5263], ["C", 0.3333, 0.8333, 0.5263], ["C", 0.1667, 1.0, 0.5263], ["C", 0.3333, 0.3333, 0.5263], ["C", 0.5, 0.6667, 0.5263], ["C", 0.5, 0.1667, 0.5263], ["C", 0.6667, 0.5, 0.5263], ["C", 0.8333, 0.8333, 0.5263], ["C", 0.6667, 1.0, 0.5263], ["C", 0.8333, 0.3333, 0.5263], ["C", 0.0, 0.6667, 0.5263], ["C", 0.0, 0.1667, 0.5263], ["Si", 0.1667, 0.5, 0.4853], ["Si", 0.3333, 0.8333, 0.4853], ["Si", 0.1667, 1.0, 0.4853], ["Si", 0.3333, 0.3333, 0.4853], ["Si", 0.5, 0.6667, 0.4853], ["Si", 0.5, 0.1667, 0.4853], ["Si", 0.6667, 0.5, 0.4853], ["Si", 0.8333, 0.8333, 0.4853], ["Si", 0.6667, 1.0, 0.4853], ["Si", 0.8333, 0.3333, 0.4853], ["Si", 0.0, 0.6667, 0.4853], ["Si", 0.0, 0.1667, 0.4853], ["C", 0.1667, 0.6667, 0.4716], ["C", 0.3333, 0.0, 0.4716], ["C", 0.1667, 0.1667, 0.4716], ["C", 0.3333, 0.5, 0.4716], ["C", 0.5, 0.8333, 0.4716], ["C", 0.5, 0.3333, 0.4716], ["C", 0.6667, 0.6667, 0.4716], ["C", 0.8333, 0.0, 0.4716], ["C", 0.6667, 0.1667, 0.4716], ["C", 0.8333, 0.5, 0.4716], ["C", 0.0, 0.8333, 0.4716], ["C", 0.0, 0.3333, 0.4716], ["Si", 0.1667, 0.6667, 0.4306], ["Si", 0.3333, 0.0, 0.4306], ["Si", 0.1667, 0.1667, 0.4306], ["Si", 0.3333, 0.5, 0.4306], ["Si", 0.5, 0.8333, 0.4306], ["Si", 0.5, 0.3333, 0.4306], ["Si", 0.6667, 0.6667, 0.4306], ["Si", 0.8333, 0.0, 0.4306], ["Si", 0.6667, 0.1667, 0.4306], ["Si", 0.8333, 0.5, 0.4306], ["Si", 0.0, 0.8333, 0.4306], ["Si", 0.0, 0.3333, 0.4306], ["C", 1.0, 0.5, 0.4171], ["C", 0.1667, 0.8333, 0.4171], ["C", 0.0, 0.0, 0.4171], ["C", 0.1667, 0.3333, 0.4171], ["C", 0.3333, 0.6667, 0.4171], ["C", 0.3333, 0.1667, 0.4171], ["C", 0.5, 0.5, 0.4171], ["C", 0.6667, 0.8333, 0.4171], ["C", 0.5, 1.0, 0.4171], ["C", 0.6667, 0.3333, 0.4171], ["C", 0.8333, 0.6667, 0.4171], ["C", 0.8333, 0.1667, 0.4171], ["Si", 1.0, 0.5, 0.376], ["Si", 0.1667, 0.8333, 0.376], ["Si", 0.0, 0.0, 0.376], ["Si", 0.1667, 0.3333, 0.376], ["Si", 0.3333, 0.6667, 0.376], ["Si", 0.3333, 0.1667, 0.376], ["Si", 0.5, 0.5, 0.376], ["Si", 0.6667, 0.8333, 0.376], ["Si", 0.5, 1.0, 0.376], ["Si", 0.6667, 0.3333, 0.376], ["Si", 0.8333, 0.6667, 0.376], ["Si", 0.8333, 0.1667, 0.376], ["C", 0.1667, 0.6667, 0.3623], ["C", 0.3333, 0.0, 0.3623], ["C", 0.1667, 0.1667, 0.3623], ["C", 0.3333, 0.5, 0.3623], ["C", 0.5, 0.8333, 0.3623], ["C", 0.5, 0.3333, 0.3623], ["C", 0.6667, 0.6667, 0.3623], ["C", 0.8333, 0.0, 0.3623], ["C", 0.6667, 0.1667, 0.3623], ["C", 0.8333, 0.5, 0.3623], ["C", 0.0, 0.8333, 0.3623], ["C", 0.0, 0.3333, 0.3623], ["H", 0.1667, 0.6667, 0.3391], ["H", 0.3333, 0.0, 0.3391], ["H", 0.1667, 0.1667, 0.3391], ["H", 0.3333, 0.5, 0.3391], ["H", 0.5, 0.8333, 0.3391], ["H", 0.5, 0.3333, 0.3391], ["H", 0.6667, 0.6667, 0.3391], ["H", 0.8333, 0.0, 0.3391], ["H", 0.6667, 0.1667, 0.3391], ["H", 0.8333, 0.5, 0.3391], ["H", 0.0, 0.8333, 0.3391], ["H", 0.0, 0.3333, 0.3391], ["Si", 0.0006, 0.4992, 0.9994], ["Si", 0.1678, 0.8322, 1.0], ["Si", 0.0029, 0.0016, 0.0012], ["Si", 0.1665, 0.3329, 0.9991], ["Si", 0.3351, 0.6692, 0.9987], ["Si", 0.3303, 0.1644, 0.0], ["Si", 0.5008, 0.4985, 0.9989], ["Si", 0.6656, 0.8352, 0.0003], ["Si", 0.5012, 0.9998, 0.9999], ["Si", 0.6665, 0.3306, 0.9984], ["Si", 0.8383, 0.6682, 0.9992], ["Si", 0.8309, 0.1643, 0.0003], ["C", 0.1677, 0.666, 0.0131], ["C", 0.3336, 0.9994, 0.0132], ["C", 0.1674, 0.1685, 0.014], ["C", 0.3346, 0.5006, 0.012], ["C", 0.4995, 0.8334, 0.0138], ["C", 0.5005, 0.3326, 0.0126], ["C", 0.6683, 0.6661, 0.0123], ["C", 0.8342, 0.9996, 0.0137], ["C", 0.6665, 0.1669, 0.0135], ["C", 0.8325, 0.499, 0.0123], ["C", 0.0017, 0.8333, 0.0136], ["C", 0.9998, 0.332, 0.013], ["Si", 0.1671, 0.6666, 0.0542], ["Si", 0.3334, 0.9997, 0.0544], ["Si", 0.1668, 0.1673, 0.0547], ["Si", 0.3335, 0.5001, 0.0539], ["Si", 0.4995, 0.8332, 0.0545], ["Si", 0.5003, 0.3333, 0.0541], ["Si", 0.6669, 0.6662, 0.0541], ["Si", 0.8334, 0.0, 0.0547], ["Si", 0.6665, 0.1669, 0.0545], ["Si", 0.8327, 0.4996, 0.054], ["Si", 0.0002, 0.833, 0.0546], ["Si", 0.0001, 0.333, 0.0542], ["C", 0.1667, 0.5, 0.0682], ["C", 0.3333, 0.8333, 0.0682], ["C", 0.1667, 1.0, 0.0682], ["C", 0.3333, 0.3333, 0.0682], ["C", 0.5, 0.6667, 0.0682], ["C", 0.5, 0.1667, 0.0682], ["C", 0.6667, 0.5, 0.0682], ["C", 0.8333, 0.8333, 0.0682], ["C", 0.6667, 1.0, 0.0682], ["C", 0.8333, 0.3333, 0.0682], ["C", 0.0, 0.6667, 0.0682], ["C", 0.0, 0.1667, 0.0682], ["Si", 0.1667, 0.5, 0.1092], ["Si", 0.3333, 0.8333, 0.1092], ["Si", 0.1667, 1.0, 0.1092], ["Si", 0.3333, 0.3333, 0.1092], ["Si", 0.5, 0.6667, 0.1092], ["Si", 0.5, 0.1667, 0.1092], ["Si", 0.6667, 0.5, 0.1092], ["Si", 0.8333, 0.8333, 0.1092], ["Si", 0.6667, 1.0, 0.1092], ["Si", 0.8333, 0.3333, 0.1092], ["Si", 0.0, 0.6667, 0.1092], ["Si", 0.0, 0.1667, 0.1092], ["C", 0.1667, 0.6667, 0.1229], ["C", 0.3333, 0.0, 0.1229], ["C", 0.1667, 0.1667, 0.1229], ["C", 0.3333, 0.5, 0.1229], ["C", 0.5, 0.8333, 0.1229], ["C", 0.5, 0.3333, 0.1229], ["C", 0.6667, 0.6667, 0.1229], ["C", 0.8333, 0.0, 0.1229], ["C", 0.6667, 0.1667, 0.1229], ["C", 0.8333, 0.5, 0.1229], ["C", 0.0, 0.8333, 0.1229], ["C", 0.0, 0.3333, 0.1229], ["Si", 0.1667, 0.6667, 0.1639], ["Si", 0.3333, 0.0, 0.1639], ["Si", 0.1667, 0.1667, 0.1639], ["Si", 0.3333, 0.5, 0.1639], ["Si", 0.5, 0.8333, 0.1639], ["Si", 0.5, 0.3333, 0.1639], ["Si", 0.6667, 0.6667, 0.1639], ["Si", 0.8333, 0.0, 0.1639], ["Si", 0.6667, 0.1667, 0.1639], ["Si", 0.8333, 0.5, 0.1639], ["Si", 0.0, 0.8333, 0.1639], ["Si", 0.0, 0.3333, 0.1639], ["C", 1.0, 0.5, 0.1774], ["C", 0.1667, 0.8333, 0.1774], ["C", 0.0, 0.0, 0.1774], ["C", 0.1667, 0.3333, 0.1774], ["C", 0.3333, 0.6667, 0.1774], ["C", 0.3333, 0.1667, 0.1774], ["C", 0.5, 0.5, 0.1774], ["C", 0.6667, 0.8333, 0.1774], ["C", 0.5, 1.0, 0.1774], ["C", 0.6667, 0.3333, 0.1774], ["C", 0.8333, 0.6667, 0.1774], ["C", 0.8333, 0.1667, 0.1774], ["Si", 1.0, 0.5, 0.2185], ["Si", 0.1667, 0.8333, 0.2185], ["Si", 0.0, 0.0, 0.2185], ["Si", 0.1667, 0.3333, 0.2185], ["Si", 0.3333, 0.6667, 0.2185], ["Si", 0.3333, 0.1667, 0.2185], ["Si", 0.5, 0.5, 0.2185], ["Si", 0.6667, 0.8333, 0.2185], ["Si", 0.5, 1.0, 0.2185], ["Si", 0.6667, 0.3333, 0.2185], ["Si", 0.8333, 0.6667, 0.2185], ["Si", 0.8333, 0.1667, 0.2185], ["C", 0.1667, 0.6667, 0.2322], ["C", 0.3333, 0.0, 0.2322], ["C", 0.1667, 0.1667, 0.2322], ["C", 0.3333, 0.5, 0.2322], ["C", 0.5, 0.8333, 0.2322], ["C", 0.5, 0.3333, 0.2322], ["C", 0.6667, 0.6667, 0.2322], ["C", 0.8333, 0.0, 0.2322], ["C", 0.6667, 0.1667, 0.2322], ["C", 0.8333, 0.5, 0.2322], ["C", 0.0, 0.8333, 0.2322], ["C", 0.0, 0.3333, 0.2322], ["H", 0.1667, 0.6667, 0.2554], ["H", 0.3333, 0.0, 0.2554], ["H", 0.1667, 0.1667, 0.2554], ["H", 0.3333, 0.5, 0.2554], ["H", 0.5, 0.8333, 0.2554], ["H", 0.5, 0.3333, 0.2554], ["H", 0.6667, 0.6667, 0.2554], ["H", 0.8333, 0.0, 0.2554], ["H", 0.6667, 0.1667, 0.2554], ["H", 0.8333, 0.5, 0.2554], ["H", 0.0, 0.8333, 0.2554], ["H", 0.0, 0.3333, 0.2554], ["O", 0.1701, 0.9184, 0.9062], ["Nd", 0.6316, 0.4778, 0.871], ["O", 0.4505, 0.9909, 0.7489], ["Nd", 0.0134, 0.0467, 0.8311], ["O", 0.6863, 0.7793, 0.7837], ["O", 0.5072, 0.4979, 0.9619], ["O", 0.136, 0.8211, 0.6932], ["Nd", 0.3865, 0.0661, 0.7926], ["O", 0.7275, 0.2422, 0.7041], ["O", 0.174, 0.6118, 0.9103], ["Sc", 0.7172, 0.5419, 0.6577], ["O", 0.8613, 0.2932, 0.9143], ["O", 0.5906, 0.036, 0.8094], ["O", 0.339, 0.6762, 0.9629], ["O", 0.5259, 0.3101, 0.7964], ["O", 0.7662, 0.5716, 0.8201], ["O", 0.6051, 0.9821, 0.9013], ["Nd", 0.5009, 0.5278, 0.7942], ["O", 0.5295, 0.5125, 0.6306], ["Sc", 0.4164, 0.3198, 0.7216], ["Nd", 0.9467, 0.3289, 0.6676], ["Nd", 0.0367, 0.1215, 0.7333], ["O", 0.979, 0.9868, 0.6277], ["O", 0.2328, 0.1462, 0.8531], ["O", 0.3349, 0.165, 0.6312], ["Sc", 0.5982, 0.0694, 0.8532], ["O", 0.8714, 0.5702, 0.8915], ["Sc", 0.9365, 0.7034, 0.7094], ["Sc", 0.7316, 0.3723, 0.8109], ["O", 0.4584, 0.4966, 0.8447], ["Nd", 0.8938, 0.7499, 0.7807], ["Nd", 0.3371, 0.8547, 0.9295], ["O", 0.8319, 0.1532, 0.6315], ["O", 0.4523, 0.676, 0.6931], ["O", 0.8597, 0.8858, 0.9188], ["Sc", 0.3276, 0.0893, 0.8838], ["Nd", 0.2728, 0.5383, 0.7293], ["O", 0.9871, 0.0939, 0.684], ["O", 0.2835, 0.5148, 0.7799], ["O", 0.8187, 0.1539, 0.9648], ["O", 0.2799, 0.126, 0.7494], ["O", 0.6517, 0.8347, 0.6305], ["Sc", 0.2988, 0.9765, 0.72], ["O", 0.947, 0.1059, 0.7868], ["O", 0.1371, 0.3239, 0.8972], ["O", 0.6558, 0.3181, 0.962], ["Sc", 0.8247, 0.9805, 0.6544], ["O", 0.0051, 0.4979, 0.63], ["O", 0.5726, 0.6338, 0.9059], ["Sc", 0.6611, 0.14, 0.9341], ["Sc", 0.4921, 0.8386, 0.66], ["O", 0.0261, 0.3598, 0.7388], ["Nd", 0.6623, 0.7563, 0.7205], ["O", 0.5056, 0.0011, 0.9644], ["O", 0.8062, 0.3093, 0.777], ["O", 0.1077, 0.3042, 0.8365], ["Sc", 0.0229, 0.8637, 0.9389], ["Sc", 0.7245, 0.99, 0.7842], ["Sc", 0.109, 0.6591, 0.6593], ["O", 0.4842, 0.1383, 0.9157], ["Nd", 0.0038, 0.7097, 0.8507], ["O", 0.1634, 0.8322, 0.631], ["Sc", 0.4766, 0.2928, 0.94], ["O", 0.7877, 0.7207, 0.686], ["O", 0.684, 0.3535, 0.6313], ["O", 0.1647, 0.8328, 0.964], ["O", 0.3235, 0.1653, 0.9646], ["Sc", 0.6852, 0.6982, 0.9432], ["Sc", 0.2744, 0.3417, 0.8634], ["O", 0.1596, 0.5266, 0.6819], ["O", 0.44, 0.9592, 0.6899], ["O", 0.4116, 0.3273, 0.898], ["O", 0.2504, 0.3367, 0.7098], ["Nd", 0.7123, 0.8548, 0.8816], ["O", 0.8505, 0.6827, 0.9625], ["O", 0.5016, 0.521, 0.7421], ["O", 0.9519, 0.8697, 0.7364], ["O", 0.8948, 0.585, 0.7467], ["O", 0.7441, 0.9959, 0.7418], ["O", 0.0155, 0.0076, 0.9656], ["O", 0.9042, 0.5384, 0.6812], ["Nd", 0.3124, 0.5057, 0.9285], ["O", 0.5407, 0.4039, 0.685], ["O", 0.0916, 0.8812, 0.809], ["O", 0.8118, 0.0781, 0.8539], ["Nd", 0.0491, 0.3731, 0.7933], ["O", 0.6596, 0.8336, 0.9651], ["Sc", 0.8519, 0.3822, 0.7372], ["Nd", 0.1425, 0.007, 0.6603], ["Nd", 0.3453, 0.4655, 0.6619], ["O", 0.389, 0.9956, 0.8549], ["O", 0.9988, 0.499, 0.9646], ["Nd", 0.9831, 0.1592, 0.9332], ["O", 0.1542, 0.3274, 0.6322], ["O", 0.1648, 0.331, 0.9629], ["O", 0.968, 0.4833, 0.8281], ["O", 0.3353, 0.6727, 0.6329], ["O", 0.684, 0.2861, 0.8527], ["O", 0.501, 0.9971, 0.6311], ["O", 0.8473, 0.6749, 0.6287], ["Nd", 0.5209, 0.1831, 0.6629], ["Nd", 0.9398, 0.3246, 0.866], ["O", 0.6763, 0.9427, 0.6853], ["Sc", 0.9665, 0.51, 0.9242], ["Sc", 0.614, 0.0377, 0.7173], ["O", 0.3276, 0.1333, 0.6937], ["O", 0.8756, 0.8264, 0.8541]]}, "definitions": "The barrier for holes is the channel's valence edge less the insulator's, and that for electrons is the insulator's conduction edge less the channel's. By our own rule, the glass's valence edge passes over one filled level for every 20 anions, which in oxides usually puts it 0.2 to 0.7 eV under the highest, and with nitrogen can put it further. Its conduction edge passes over up to as many empty levels that are spread over fewer than ten atoms.", "run_times": ["r²SCAN and HSE06 on the channel's crystal in our DFT code (8 atoms): 8 s on 16 vCPUs (Intel Xeon).", "melt, quench and vibrations of the glass with PET-MAD, 6 runs (100 atoms): 2,525 to 7,124 s each on 4 vCPUs (AMD EPYC).", "r²SCAN relaxation of the glass in our DFT code, 6 runs (100 atoms): 123 to 867 s each on 16 vCPUs (AMD EPYC, Intel Xeon).", "levels of the glass in our DFT code, once with HSE06 and twice with dielectric-dependent PBE0, 6 runs (100 atoms): 252 to 1,923 s each on 16 vCPUs (AMD EPYC).", "melt and quench of the insulator on the channel with PET-MAD, 10 runs (275 atoms): 796 to 2,896 s each on 16 vCPUs (AMD EPYC, Intel Xeon).", "r²SCAN relaxation of the stack in our DFT code, 10 runs (371 atoms): 306 to 599 s each on 16 vCPUs (Intel Xeon)."]}